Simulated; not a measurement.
{"formula": "MgInAlS4", "space_group": "Imma", "property": "spin–orbit splittings at the band edges", "method": {"name": "r²SCAN with spin–orbit coupling", "program": "dft", "known_error": "In our tests on 11 semiconductors with no atom heavier than tellurium, r²SCAN's split-off energies were typically 5% under the measured ones (in Carrier and Wei, arXiv:cond-mat/0403409), while its gaps are usually too narrow, and its spin splittings have had only one test against measurement (Sakano et al., arXiv:1205.3005)."}, "notes": ["The bands, and so the gap, were made self-consistent with spin–orbit coupling, with no atom moved.", "The crystal has an inversion, which with time reversal keeps every level twofold, so no band's spins are split.", "The remaining notes are on the crystal's structure and ground state.", "The gap in r²SCAN is typically 20 to 30% too narrow, by our tests."], "structure": {"cell": {"a": 7.347, "b": 7.442, "c": 10.423}, "sites": [["Mg", "4c", 0.25, 0.25, 0.25], ["In", "4a", 0, 0, 0], ["Al", "4e", 0, 0.25, 0.6333], ["S", "8h", 0, 0.0076, 0.2493], ["S", "8i", 0.249, 0.25, 0.4969]], "relaxed_in": "r²SCAN", "starting_structure": "a calculated one from the Alexandria database"}, "values": {"r²SCAN_gap_without_the_coupling_eV": 1.54, "r²SCAN_gap_with_the_coupling_eV": 1.54, "valence_top_at": "Γ", "conduction_bottom_at": "Γ", "valence_spin_splitting_meV": 0, "valence_spin_splitting_coefficient_α_eV_Å": 0, "conduction_spin_splitting_meV": 0, "conduction_spin_splitting_coefficient_α_eV_Å": 0}, "ground_state": {"method": "r²SCAN", "program": "dft", "energy_above_hull_meV_per_atom": 34, "magnetic_order": "none"}, "notes_on_the_results": {"notes": ["Without the coupling, neither edge is a threefold level that lies clear of the other bands, so no split-off energy is given."]}, "run_times": {"this_property": ["r²SCAN+SOC single point with band energies (14 atoms, 3×3×3 k-mesh, with a search for the band edges over many further k-points): 9 s on 16 vCPUs (AMD EPYC)."]}}